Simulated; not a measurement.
{"formula": "Ca3Pt2Ag", "space_group": "P4/mmm", "property": "optical response and colour of a metal", "method": {"name": "r²SCAN", "program": "dft", "known_error": "In our tests on 21 metals, its reflectance near 633 nm missed the measured one by 4 percentage points in the median, but by 19 to 28 in copper, TiN and AuAl₂, and in an earlier test by 38 in VN."}, "notes": ["The spectrum is that of independent particles, without local fields or spin–orbit coupling. The free electrons' damping isn't calculated, but taken as 0.1 eV. The transitions between bands are smeared by 0.1 eV, and their lifetimes, which would smooth peaks and dips, are left out.", "A reflectance is a flat surface's at normal incidence, and the colour is that of its mirror reflection in daylight. They and ε are means over polarisations. The film is free-standing and has that mean ε, and the sunlight is AM1.5G. The sphere is far smaller than the wavelength, and a value for a range is a mean over photon energy.", "The lowest plasmon is taken as the first energy at which ε₁ rises through zero with an ε₂ under 2, or under 5 if that zero is sharp. The strongest peak of energy loss can lie far higher. Over 8 eV ε₁ often grazes zero, so the plasmon can be many eV wide, and another zero could have counted. Its energy hasn't been tested against measurement."], "values": {"unscreened_plasma_energy_of_free_electrons_eV": 5.16, "least_unscreened_plasma_energy_over_polarisations_eV": 4.98, "polarisation_of_plasmon_and_onset": "none, as they are those of the mean ε", "lowest_plasmon_eV": 10.37, "interband_onset_eV": null, "reflectance_percent": {"450 nm": 57, "550 nm": 71, "633 nm": 76, "650 nm": 77}, "permittivity_at_633_nm": {"ε1": -16, "ε2": 12}, "interband_ε2": {"0.5 eV": 17, "0.75 eV": 15, "1 eV": 20, "1.25 eV": 39, "1.5 eV": 39, "2 eV": 11, "3 eV": 4.7, "5 eV": 4.1}, "plasmonic_quality_−ε1/ε2_at_633_nm": 1.3, "colour_CIELAB": {"L*": 88, "a*": -1, "b*": 12, "C*": 12}, "sunlight_absorbed_by_an_opaque_piece_percent": 33, "daylight_through_a_10_nm_film_percent": 39, "width_of_hyperbolic_range_eV": 0.0, "absorption_of_a_small_sphere_in_water_um2_per_um3": {"400 to 700 nm": 34, "700 to 1350 nm": 3.9}, "mean_interband_ε2_from_800_to_2500_nm": 26}, "structure": {"cell": {"a": 3.527, "c": 10.705}, "sites": [["Ca", "1a", 0, 0, 0], ["Ca", "2g", 0, 0, 0.3139], ["Pt", "2h", 0.5, 0.5, 0.161], ["Ag", "1d", 0.5, 0.5, 0.5]], "relaxed_in": "r²SCAN", "starting_structure": "a calculated one from the Alexandria database"}, "ground_state": {"method": "r²SCAN", "program": "dft", "energy_above_hull_meV_per_atom": 35, "magnetic_order": "none"}, "notes_on_the_results": {"notes": ["The free electrons' plasma energy is 5.16 eV (5.2 across c and 5.0 along c). The mean ε₁ first rises through zero at 0.97 eV, but with an ε₂ of 22 that is too damped to count as a plasmon. The lowest zero that is sharp, or has little loss, is the plasmon at 10.37 eV.", "Up to 8 eV, the mean ε₂ of the transitions between bands has local peaks of 41 at 1.4 eV and 5.9 at 5.7 eV. It is already over 1 at 0.3 eV, the lowest energy that is looked at, so no onset is given. A clear window, in which it stays under 1 just above the plasmon, is looked for only where the plasmon lies under 5 eV.", "At 633 nm, depending on the polarisation, it reflects 78% across c and 73% along c, a contrast of 5 points.", "Between 0.5 and 5 eV, a small sphere of it in water absorbs with its most prominent peak at 3.68 eV, where its cross-section for each volume is 73 μm² per μm³ and ε is −1.5 + 4.1i for the polarisation that absorbs most. The sphere's plasmon needs ε₁ near −3.5 and a small ε₂.", "From 1.25 eV to 1.46 eV, ε₁ is negative for one polarisation and positive for another, and that is the widest of several such stretches. But to count as hyperbolic it has to be larger in size than ε₂ in both, and no such range is 0.05 eV wide. Within that stretch it comes nearest at 1.38 eV, where ε is −13 + 44i across c and 12 + 41i along c."]}, "run_times": {"this_property": ["r²SCAN single point with independent-particle optics (6 atoms, 432 k-points, 108 bands, k·p interpolation between the k-points): 62 s on 4 vCPUs (AMD EPYC)."]}}